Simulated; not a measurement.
{"formula": "Ca3Ir4Ge4", "space_group": "I-43m", "property": "phonon-limited electrical resistivity", "method": {"name": "Harmonic phonons and their coupling to the electrons by linear response in PBEsol, with spin–orbit coupling, and then the Boltzmann equation, whose result our own script scales to the converged plasma energy", "program": "dft", "known_error": "In our tests on 16 heavy metals it gave 0.6 to 1.3 times the measured resistivities, and typically 0.85 times."}, "notes": ["The mesh of phonons stands for a supercell 13 Å wide. The electrons' smearing of 0.4 eV, with which the phonons were calculated, can hide a weak charge-density wave. For the sums over the Fermi surface, the phonons and their coupling were interpolated onto a much denser mesh.", "The mean free path isn't scaled to the converged plasma energy, and its convergence with the mesh for the Fermi surface wasn't checked. With an eighth of the points on the mesh for the Fermi surface, the resistivity comes out within 1%, and the wire's differs by under 1%. The full mesh's density of states is within 3% of the converged one. The phonons' own mesh wasn't refined.", "In our tests on 19 superconductors, which were without spin–orbit coupling, λ in PBEsol missed the value inferred from experiment by a factor of 1.4 on average.", "It's in PBEsol since we don't run r²SCAN's linear response with spin–orbit coupling."], "caution": "Some of these results are doubtful; see the notes after them.", "structure": {"cell": {"a": 7.582}, "sites": [["Ca", "6b", 0, 0.5, 0.5], ["Ir", "8c", 0.1345, 0.1345, 0.1345], ["Ge", "8c", 0.3131, 0.3131, 0.3131]], "relaxed_in": "r²SCAN", "starting_structure": "a calculated one from the Materials Project"}, "values": {"resistivity_300K_microohm_cm": 190, "resistivity_rise_300K_percent_per_K": 0.35, "resistivity_77K_microohm_cm": 35, "resistivity_of_8nm_wire_along_best_of_three_axes_300K_microohm_cm": 240, "current_weighted_mean_free_path_300K_nm": 2.6, "drude_lifetime_300K_fs": 6.6, "electronic_thermal_conductivity_by_wiedemann_franz_300K_W_per_m_K": 3.8, "plasma_energy_eV": 2.0, "root_mean_square_fermi_speed_1e6_m_per_s": 0.2, "states_of_both_spins_at_fermi_level_per_eV_per_atom": 0.73, "electron_phonon_coupling_lambda": 0.68, "transport_electron_phonon_coupling": 0.72, "phonon_energy_below_which_half_of_the_transport_coupling_lies_meV": 14, "phonon_energy_below_which_half_of_the_resistivity_at_77K_lies_meV": 10}, "measured": ["Measured: resistivity 400 μΩ cm (polycrystal, 300 K, four-probe)."], "ground_state": {"method": "r²SCAN", "program": "dft", "energy_above_hull_meV_per_atom": 0, "magnetic_order": "none"}, "notes_on_the_results": {"notes": ["The values aren't for the structure given, but for the one to which it relaxes again in PBEsol without spin–orbit coupling, where its volume is 1.0% smaller.", "The density of states is averaged over much less than 0.1 eV, and a mean over that range differs from it.", "In μΩ cm, the resistivity is 1207 times the transport coupling, λ_tr, over the square of the plasma energy in eV, times 0.97 for how fully 300 K excites the phonons, and times 0.88 for the rest: the current favours the states that scatter least, and the bands change within kT of the Fermi level. The rise with temperature and the value at 77 K are by Ziman's formula, which at 77 K lay 10 to 80% above the full Boltzmann equation in our tests.", "The mean free path is so short that a real crystal's resistivity would begin to saturate, below the value given. The wire is a square one along an edge of the cubic cell, whose walls scatter every electron diffusely. Wires in other directions may differ: in our two tests on cubic metals, they gave up to 7% more in NiAl, and about twice as much in ReO₃.", "The Fermi level lies on a narrow peak, where the density of states is 57% above its mean over about 0.2 eV either way. The smeared phonons don't feel that peak, and scattering would wash it out, so λ may be too high."]}, "run_times": {"this_property": ["PBEsol single point, 2 runs (11 atoms): 7 s (4×4×4 k-mesh) and 14 s (8×8×8 k-mesh) on 4 vCPUs (AMD EPYC).", "PBEsol relaxation (11 atoms, 6×6×6 k-mesh, 5 steps): 13 s on 4 vCPUs (AMD EPYC).", "PBEsol+SOC DFPT electron–phonon coupling with its ground state, Boltzmann resistivity and Eliashberg equations (11 atoms, 6×6×6 k-mesh, 2×2×2 q-mesh, 14×14×14 fine k- and q-mesh): 14 min on 60 vCPUs (AMD EPYC).", "Together these used 14 vCPU-hours."]}}